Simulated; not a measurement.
{"formula": "MgTiZn3", "space_group": "P-1", "property": "magnetic ground state among collinear orders", "method": {"name": "r²SCAN", "program": "dft", "known_error": "On metals with no moment on V to Ni or in an f shell in our tests, it told rightly whether a magnet has a net moment or is an antiferromagnet in 4 of 7, gave moments to 7 of 18 that have no magnetic order, and made weak magnets' moments several times too large. Its competing phases and elements may have used any of our builds. Put on one zero, their energies agreed within 0.13 meV per atom in nine of ten, but about one magnetic run in fifty ended in another state."}, "notes": ["The moments are spins alone, and a site's is that within a sphere whose radius is about 0.4 of its atom's shortest bond.", "r²SCAN can give a metal moments that are too large, or that the real one lacks, and can choose the wrong order."], "caution": "Some of these results are doubtful; see the notes after them.", "structure": {"cell": {"a": 4.462, "b": 5.552, "c": 6.712, "alpha": 97.68, "beta": 104.8, "gamma": 94.97}, "sites": [["Mg", "2i", 0.1418, 0.4228, 0.2158], ["Ti", "2i", 0.3182, 0.8642, 0.5903], ["Zn", "2i", 0.0609, 0.9208, 0.1874], ["Zn", "2i", 0.2761, 0.3587, 0.6253], ["Zn", "2i", 0.4631, 0.7669, 0.001]], "relaxed_in": "r²SCAN", "starting_structure": "a calculated one from the Alexandria database"}, "values": {"magnetic_order": "antiferromagnetic", "kind_of_order_is_decided_in_this_method": false, "net_moment_μB_per_formula_unit": 0.0, "site_moments_μB": {"Ti": [0.73, -0.73]}, "list_of_orders": [{"order": "spins opposed in none of the Ti–Ti pairs at 2.88 Å, all at 4.76 Å, none at 5.42 Å and all at 5.55 Å", "energy_meV_per_magnetic_atom": -5.6}, {"order": "parallel spins", "energy_meV_per_magnetic_atom": 0}, {"order": "spins opposed in none of the Ti–Ti pairs at 2.88 Å, none at 4.76 Å, all at 5.42 Å and none at 5.55 Å", "energy_meV_per_magnetic_atom": 14.4}, {"order": "spins opposed in none of the Ti–Ti pairs at 2.88 Å, all at 4.76 Å, all at 5.42 Å and all at 5.55 Å", "energy_meV_per_magnetic_atom": 19.9}, {"order": "the ground state's order (spins opposed in half of the Ti–Ti pairs at 2.88 Å, half at 4.76 Å, none at 5.42 Å and all at 5.55 Å)", "energy_meV_per_magnetic_atom": 33}, {"order": "spins opposed in all of the Ti–Ti pairs at 2.88 Å, all at 4.76 Å, none at 5.42 Å and none at 5.55 Å (0.5 μB on Ti)", "energy_meV_per_magnetic_atom": 69}]}, "ground_state": {"method": "r²SCAN", "program": "dft", "energy_above_hull_meV_per_atom": 139}, "notes_on_the_results": {"notes": ["By their coarse meshes of k-points, the list's energies can be several meV off.", "The crystal's relaxation began in space group C2/m with 10 atoms in the primitive cell, and didn't keep that symmetry.", "The magnetic order is undecided, since the lowest states are too close to rank with confidence. One of them has a net moment of 1.0 μB per formula unit, and the values are for another. Spins are parallel out to 2.73 Å, and opposed in all of the Ti–Ti pairs at 3.36 Å and in all at 4.46 Å. The spins form alternating (1 −1 0) layers, 3.6 Å apart.", "This is the lowest state found from 13 collinear starts. The list's distances and energies, per Ti, are from rougher runs with fewer k-points, on the structure to which parallel spins first relaxed. With the two compared states relaxed and with the full k-points, this state lies 4.0 meV per Ti below parallel spins. The order that is lowest in the list ends 2.7 meV per Ti above this one. It seems to lack the change of structure that this one has. So that difference may be no coupling of the spins, and the pattern of the opposed spins is in doubt. The list leaves out further states, from +25 up.", "This order ends lower than in the list, after a relaxation that strains the crystal by up to 7.1% and shifts atoms by up to 0.19 Å.", "Parallel spins gain 7.7 meV per Ti by a distortion that changes the crystal's symmetry, to which an opposed order led, and the comparison allows for that."]}}